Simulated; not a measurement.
{"formula": "Ni3Sn4", "space_group": "C2/m", "property": "the elastic constants, and the bulk, shear and Young's moduli", "method": {"name": "small strains, starting from the crystal as relaxed in optB86b-vdW", "program": "VASP 6.6.1", "run_in": "optB86b-vdW", "as_run": ["VASP strained the relaxed crystal, in optB86b-vdW."], "in_general": "The cell is strained slightly along each independent direction, its atoms are relaxed, and the elastic constants are read from the stresses, in the ground state's own method and magnetic order. The moduli are Hill's means for a dense polycrystal at 0 K. They say how a perfect crystal gives at first, and nothing of when it yields or breaks. Our DFT code, VASP or ABINIT gives the forces and stresses, and our own scripts fit the constants to them. Outside our DFT code they also relax the atoms, and they correct VASP's stress for its cutoff."}, "notes": ["VASP strained the relaxed crystal, in optB86b-vdW."], "structure": {"cell": {"a": 12.206, "b": 4.062, "c": 5.237, "beta": 105.11}, "sites": [["Ni", "2a", 0, 0, 0], ["Ni", "4i", 0.2159, 0, 0.3358], ["Sn", "4i", 0.1715, 0, 0.8118], ["Sn", "4i", 0.4279, 0, 0.6869]], "relaxed_in": "optB86b-vdW", "starting_structure": "a measured one from the Crystallography Open Database"}, "values": {"bulk_modulus_in_GPa": 106, "shear_modulus_in_GPa": 50, "Young's_modulus_in_GPa": 131}, "notes_on_the_results": {"notes": ["Elastic constants in GPa (atoms relaxed under strains of about 2%, x along a and y in the plane of a and b): C₁₁ = 187, C₁₂ = 70.0, C₁₃ = 65.1, C₂₂ = 161, C₂₃ = 85.2, C₃₃ = 171, C₄₄ = 63.4, C₅₅ = 50.9, C₆₆ = 48.3, C₁₅ = −24.0, C₂₅ = 6.8, C₃₅ = −5.5, C₄₆ = 9.7.", "A polycrystal, by Hill's mean: bulk modulus 106 GPa, shear modulus 50.4 GPa, Young's modulus 131 GPa, Poisson's ratio 0.29."]}, "run_times": {"this_calculation": ["The learned potential PET-OMat, finite-difference Hessian to precondition DFT's relaxation, 8 runs (7 atoms): 6 to 7 s each on 4 vCPUs (AMD EPYC), summing to 53 s.", "VASP, optB86b-vdW relaxation in a fixed cell for the elastic constants, 8 runs (7 atoms, 3,757 k-points, 3 steps): 73 min to 3.8 h each on 16 vCPUs (AMD EPYC), summing to 17 h.", "Together these used 272 vCPU-hours."]}}